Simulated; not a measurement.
{"formula": "Y2CuSn6", "space_group": "Cmmm", "property": "Bader charges", "method": {"name": "r²SCAN, with Bader's analysis of the density", "program": "our DFT code", "known_error": "In our tests on over 100 crystals, our DFT code's and VASP's mean charges of an element differed by 0.01 e in the median, and by about 0.3 e at most, in perchlorates, where our DFT code's match a calculation with all the electrons."}, "notes": ["Sites are numbered by element in the order of the structure's list, and are given only where an element's atoms differ by 0.05 e or more.", "A Bader charge is not an oxidation state: in a salt it's usually smaller, and in an alloy it also counts how the atoms share the space.", "Our own script averages the atoms' charges, and gives any maximum of the density on a bond between two like atoms of a non-metal or metalloid to those atoms.", "Electrons between the atoms, as in an electride, count as an atom's unless the density has a maximum there.", "The values leave out spin–orbit coupling.", "The remaining notes are on the crystal's structure and ground state.", "r²SCAN puts grey tin, the reference for Sn, about 0.1 eV per atom too far below white tin, the metal (against the real difference in Mehl et al., arXiv:2010.07168). So a metal's formation energy can be about 0.1 eV too high for each Sn atom, as our fit to measured intermetallics also finds, with a wide scatter. That changes its energy above the hull only where elemental Sn is a competing phase."], "structure": {"cell": {"a": 4.387, "b": 22.56, "c": 4.493}, "sites": [["Y", "4i", 0, 0.1761, 0], ["Cu", "2c", 0.5, 0, 0.5], ["Sn", "4i", 0, 0.4307, 0], ["Sn", "4j", 0, 0.0713, 0.5], ["Sn", "4j", 0, 0.2938, 0.5]], "relaxed_in": "r²SCAN", "starting_structure": "a calculated one from the Open Quantum Materials Database"}, "values": {"mean_charges_e": {"Y": 1.55, "Cu": -0.35, "Sn": -0.46}, "charges_of_unlike_sites_e": {"Sn1": -0.19, "Sn2": -0.19, "Sn3": -0.99}, "mean_basin_volumes_Å3": {"Y": 17.4, "Cu": 15.1, "Sn": 28.7}}, "ground_state": {"method": "r²SCAN", "program": "our DFT code", "energy_above_hull_meV_per_atom": 21, "magnetic_order": "none"}, "run_times": {"this_property": ["Our DFT code, r²SCAN single point with Bader charges (9 atoms, 432 k-points): 36 s on 4 vCPUs (AMD EPYC)."]}}